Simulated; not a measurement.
{"formula": "CsZnNpTe3", "space_group": "Cmcm", "property": "effective masses", "method": {"name": "r²SCAN+rVV10 without spin–orbit coupling or phonons, as the bare bands' conductivity masses, averaged over each edge's carriers at 300 K", "program": "The DFT code and BoltzTraP2 26.3.1", "known_error": "We have no test on magnets or on f bands, whose masses depend strongly on the functional."}, "notes": ["A carrier's mass is the harmonic mean over directions.", "The distance to the next band is the least at one k-point, among the states within 0.1 eV of the edge.", "A density-of-states mass is that of one band with both spins which would hold as many carriers.", "The moments are held in their order, which a real crystal may have lost at 300 K. Another order, even of nearly the same energy, can halve or double a heavy mass.", "In reality an actinide's 5f bands are much changed by spin–orbit coupling and by correlation, which are left out, so the figures for any edge that is made of them are only a rough guide.", "Coordinates of k are in the reciprocal axes of the conventional cell.", "The remaining notes are on the crystal's structure and ground state.", "A partly filled 5f shell has several states in r²SCAN, and a calculation can end in one that is up to 0.1 eV per atom above the lowest, with another gap and another ranking of the magnetic orders.", "The ground state's moments on neptunium are the spins alone, without the orbital moments that spin–orbit coupling brings. The real moments on neptunium, and their order, may be quite different, or they may vanish.", "The ground state's two gaps alone don't show whether spin–orbit coupling has inverted the bands.", "With moments on an open 5f shell, the gap in r²SCAN+rVV10 was typically one to two thirds of HSE06's in our tests, both without spin–orbit coupling, which may narrow them.", "With spin–orbit coupling a gap in r²SCAN+rVV10 is usually too narrow, unless the bands are inverted, so it needn't be nearer the real one than the gap without.", "r²SCAN+rVV10 can choose the wrong magnetic order, or give one to a crystal that really has none."], "caution": "Some of these results are doubtful; see the notes after them.", "structure": {"cell": {"a": 4.477, "b": 16.66, "c": 11.892}, "sites": [["Cs", "4c", 0, 0.2571, 0.25], ["Zn", "4c", 0, 0.541, 0.25], ["Np", "4a", 0, 0, 0], ["Te", "4c", 0, 0.9418, 0.25], ["Te", "8f", 0, 0.3744, 0.5626]], "relaxed_in": "r²SCAN+rVV10", "starting_structure": "a calculated one from the Alexandria database"}, "values": {"electron_mass_mₑ": 0.42, "electron_masses_by_direction_mₑ": {"along a": 0.17, "along c": 1.1, "along b": 4.1}, "electron_density_of_states_mass_mₑ": 0.58, "effective_density_of_conduction_states_at_300_K_per_cm3": 1.1e+19, "conduction_bottom_at": "zone-boundary point k = (0, 1, 0)", "distance_to_the_next_conduction_band_of_its_spin_eV": 0.2, "distance_to_the_conduction_bottom_of_the_other_spin_eV": 0.29, "hole_mass_mₑ": 0.6, "hole_masses_by_direction_mₑ": {"along a": 0.21, "along b": 6.4, "along c": 14}, "hole_density_of_states_mass_mₑ": 1.3, "effective_density_of_valence_states_at_300_K_per_cm3": 3.6e+19, "valence_top_at": "Γ", "distance_to_the_next_valence_band_of_its_spin_eV": 0.0, "distance_to_the_valence_top_of_the_other_spin_eV": 1.04}, "ground_state": {"method": "r²SCAN+rVV10", "program": "dft", "energy_above_hull_meV_per_atom": 0, "magnetic_order": "ferromagnetic", "kind_of_order_is_decided_in_this_method": false}, "notes_on_the_results": {"notes": ["Spin–orbit coupling, which is left out, takes much of r²SCAN+rVV10's gap, so the real masses may be far from these, and even several times lighter.", "The gap of these bands, 0.83 eV, is well under HSE06's, 1.52, so a light band's mass is probably too light.", "The remaining notes are on the crystal's structure and ground state.", "The magnetic order is undecided, since the lowest states are too close to rank with confidence."]}, "run_times": {"this_property": ["r²SCAN+rVV10 single point with band energies, 6 runs (12 atoms, 120 k-points, spin-polarised): from 2.4 min (bands at 28 k-points) to 6.7 min (bands at 320 k-points) on 16 vCPUs (Intel Xeon), summing to 28 min.", "BoltzTraP2, band interpolation and Boltzmann transport (12 atoms, 11 bands, 651 irreducible k-points): 16 s on 4 vCPUs (Intel Xeon).", "Together these used 7.5 vCPU-hours."]}}